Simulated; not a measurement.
{"material": "amorphous Ta₆₉Ti₁₉Sr₁₂ oxide", "family": "amorphous high-κ oxides", "design": {"base": "Ta", "second": "Ti", "second_percent": 19, "third": "Sr", "third_percent": 12, "fourth": null, "fourth_percent": 0, "nitrogen": 0}, "nominal_atomic_percent": {"O": 68.99, "Sr": 3.72, "Ta": 21.4, "Ti": 5.89}, "method": "One cell of this glass, which learned potentials quenched from the melt and DFT then relaxed. One cell's values scatter about the glass's. Springs kept the hot anions from pairing. So fast a quench leaves more disorder than a real glass has, and the composition may really crystallise or unmix. VASP then calculated the cells in r²SCAN+rVV10 at one k-point, without spin. A cell counts as relaxed if no force is over 0.15 eV/Å. A learned potential proposes how the ions follow a strain or a field, and directions in which it slides are pinned. That can leave one cell's modulus a fifth too high. The moduli are Voigt's averages, an upper bound. Neighbours are counted within 1.32 times the cation's usual distance to its three nearest anions, and their means are over the cations. The mean bond length averages each kind of bond's median. The formation energy is from the elements' crystals and molecules, whose runs had their own cutoff and k-meshes, with no correction. The electrons' responses are plain r²SCAN's. The spectrum is of independent electrons on a finer mesh, with the empty bands raised by HSE06's shift. Tauc's line is fitted where α is 30,000 to 200,000 per cm, and no gap is given where it ends well below the cells' lowest transitions. The index is at 633 nm, from ε∞ in a finite field, with that spectrum's dispersion.", "check_against_measurements": {"summary": "Against measurements on dense films and bulk glasses of oxides and oxynitrides, this method's mean error, and its root-mean-square error in a change, were: density 1% low and 5% (45 cases); Young's modulus 18% low and 21% (29 cases); index 1% high and 3% (34 cases); dielectric constant κ 3% low and 37% (76 cases); Tauc gap 13% low and 23% (31 cases, and 1 with no value). Over amorphous materials of all sorts, they were 1% high and 2% for 50 bond lengths, and 1% high and 13% for 53 coordination numbers. No formation energy or thermal conductivity was compared.", "properties": {"density": {"bar": "met", "least_change_taken_as_resolved": "12%"}, "Young's modulus": {"bar": "missed, with an error in a change of 21% (23% among films), against a bar of 11% and 64% for predicting no change", "least_change_taken_as_resolved": "26%"}, "refractive index": {"bar": "missed, with an error in a change of 4.1% among films, against a bar of 3.5% and 19% for predicting no change", "least_change_taken_as_resolved": "7%"}, "dielectric constant κ": {"bar": "missed, with an error in a change of 37% (45% among films), against a bar of 15% and 90% for predicting no change", "least_change_taken_as_resolved": "57%"}, "Tauc gap": {"bar": "missed, with an error in a change of 23%, against a bar of 9% and 39% for predicting no change", "least_change_taken_as_resolved": "26%"}, "mean bond length": {"bar": "missed, with an error in a change of 2.7% among films, against a bar of 2% and 22% for predicting no change", "least_change_taken_as_resolved": "4%"}, "mean coordination number": {"bar": "missed, with an error in a change of 13% (15% among films), against a bar of 10% and 69% for predicting no change", "least_change_taken_as_resolved": "17%"}}}, "atoms_in_the_cell": {"O": 71, "Sr": 4, "Ta": 22, "Ti": 6}, "density_g_per_cm3": 6.752, "youngs_modulus_gpa": 80.597, "mean_coordination": 5.688, "mean_bond_length_angstrom": 2.031, "formation_energy_ev_per_atom": -3.135, "static_dielectric_constant": 20.292, "refractive_index": 2.11, "tauc_gap_ev": 4.635, "bulk_modulus_gpa": 69.387, "shear_modulus_gpa": 30.847, "electronic_dielectric_constant": 4.265, "hse06_gap_between_levels_at_gamma_ev": 4.747, "failures": [], "structure_from_the_learned_potential": {"cubic_cell_side_angstrom": 11.256, "positions_angstrom": {"O": [[4.123, 5.998, 2.331], [4.61, 4.145, 0.51], [0.404, 6.277, 5.411], [9.763, 5.895, 10.579], [7.298, 5.91, 1.368], [2.026, 5.039, 3.669], [2.672, 2.72, 10.083], [5.887, 5.03, 3.774], [11.12, 5.741, 1.839], [5.86, 10.794, 0.571], [2.02, 4.133, 1.147], [4.981, 9.903, 4.259], [4.753, 3.313, 8.265], [3.804, 9.677, 1.596], [2.014, 8.058, 6.212], [1.629, 3.715, 6.118], [3.773, 6.225, 5.086], [1.873, 10.766, 2.891], [4.56, 6.597, 10.923], [9.373, 4.659, 6.101], [10.791, 2.451, 6.162], [10.011, 9.629, 4.127], [5.29, 2.056, 10.469], [5.906, 1.169, 5.227], [1.495, 2.096, 3.938], [0.489, 0.183, 6.198], [2.872, 1.563, 1.191], [0.147, 3.669, 10.441], [8.463, 8.088, 5.729], [4.736, 0.631, 2.641], [8.604, 1.295, 5.959], [3.219, 0.773, 5.186], [7.267, 3.454, 5.519], [3.874, 9.876, 7.069], [7.165, 2.726, 8.118], [4.588, 3.64, 5.657], [6.489, 2.38, 1.82], [0.231, 7.493, 9.84], [9.104, 1.018, 0.917], [3.805, 0.051, 9.818], [5.292, 8.826, 9.789], [0.427, 9.564, 1.023], [9.932, 1.246, 8.689], [6.611, 10.042, 6.658], [6.251, 5.334, 9.318], [1.872, 8.096, 3.473], [9.306, 10.172, 7.227], [7.45, 10.016, 3.035], [0.14, 5.2, 7.978], [7.91, 9.186, 9.37], [2.39, 1.589, 7.624], [3.956, 3.052, 2.975], [2.133, 5.539, 10.177], [8.857, 2.249, 3.366], [0.858, 0.629, 10.738], [1.361, 9.649, 8.527], [6.761, 7.424, 3.966], [5.78, 8.345, 1.77], [9.306, 7.537, 8.099], [0.223, 2.518, 1.733], [10.293, 9.827, 10.05], [8.88, 7.905, 0.412], [9.191, 4.229, 1.548], [2.508, 9.286, 10.902], [3.629, 7.134, 8.298], [10.677, 3.967, 4.124], [5.05, 0.969, 7.498], [7.755, 3.054, 10.829], [9.205, 7.209, 2.897], [2.134, 7.141, 1.085], [6.465, 7.43, 7.703]], "Sr": [[10.936, 8.607, 6.243], [7.126, 5.9, 5.82], [10.684, 0.137, 2.567], [8.237, 0.266, 10.104]], "Ta": [[1.558, 1.834, 5.911], [9.091, 2.972, 5.118], [5.057, 10.816, 5.891], [1.248, 2.399, 0.073], [5.966, 6.606, 2.474], [2.952, 0.961, 3.241], [9.63, 8.046, 9.937], [8.326, 2.573, 1.486], [0.607, 4.24, 2.678], [4.682, 2.462, 1.277], [0.309, 5.493, 9.766], [8.476, 8.638, 3.877], [7.826, 8.818, 7.524], [5.843, 2.554, 6.504], [6.38, 3.462, 9.623], [2.023, 8.927, 1.752], [9.25, 6.157, 1.262], [3.775, 1.762, 8.888], [10.034, 0.652, 7.02], [5.216, 7.002, 9.189], [4.404, 9.981, 10.962], [3.165, 5.642, 0.59]], "Ti": [[0.01, 4.703, 6.168], [0.86, 10.08, 10.313], [2.112, 6.787, 4.711], [5.681, 10.106, 2.47], [2.7, 8.705, 7.691], [4.165, 4.651, 4.112]]}}, "structure_relaxed_by_dft": {"cubic_cell_side_angstrom": 11.227, "positions_angstrom": {"O": [[4.123, 5.948, 2.321], [4.625, 4.138, 0.455], [0.382, 6.279, 5.379], [9.71, 5.892, 10.551], [7.299, 5.859, 1.36], [2.035, 5.014, 3.666], [2.682, 2.721, 10.061], [5.889, 5.026, 3.759], [11.128, 5.718, 1.824], [5.855, 10.775, 0.552], [2.013, 4.103, 1.141], [4.975, 9.877, 4.229], [4.754, 3.321, 8.25], [3.814, 9.637, 1.615], [2.018, 8.015, 6.215], [1.594, 3.714, 6.11], [3.783, 6.208, 5.067], [1.872, 10.743, 2.886], [4.552, 6.629, 10.91], [9.322, 4.658, 6.082], [10.75, 2.442, 6.144], [9.996, 9.598, 4.125], [5.294, 2.031, 10.427], [5.895, 1.167, 5.19], [1.507, 2.127, 3.906], [0.479, 0.19, 6.211], [2.855, 1.543, 1.175], [0.143, 3.665, 10.407], [8.454, 8.066, 5.728], [4.742, 0.633, 2.604], [8.542, 1.321, 6.006], [3.212, 0.77, 5.171], [7.222, 3.463, 5.457], [3.845, 9.86, 7.037], [7.166, 2.779, 8.062], [4.542, 3.604, 5.623], [6.463, 2.408, 1.824], [0.235, 7.501, 9.87], [9.062, 0.986, 0.917], [3.772, 0.047, 9.8], [5.266, 8.84, 9.707], [0.406, 9.528, 1.028], [9.881, 1.282, 8.725], [6.602, 10.004, 6.62], [6.262, 5.357, 9.309], [1.854, 8.073, 3.485], [9.264, 10.17, 7.25], [7.458, 9.987, 3.008], [0.117, 5.231, 7.95], [7.87, 9.109, 9.386], [2.385, 1.596, 7.604], [3.955, 3.033, 2.936], [2.124, 5.532, 10.146], [8.827, 2.212, 3.36], [0.854, 0.611, 10.685], [1.339, 9.607, 8.501], [6.745, 7.416, 3.94], [5.802, 8.323, 1.716], [9.285, 7.515, 8.09], [0.211, 2.481, 1.721], [10.239, 9.82, 10.036], [8.886, 7.902, 0.486], [9.215, 4.193, 1.561], [2.493, 9.262, 10.897], [3.598, 7.084, 8.276], [10.644, 3.953, 4.124], [5.054, 0.964, 7.48], [7.738, 3.035, 10.801], [9.215, 7.132, 2.952], [2.156, 7.119, 1.103], [6.419, 7.43, 7.651]], "Sr": [[10.938, 8.635, 6.23], [7.103, 5.889, 5.809], [10.645, 0.13, 2.562], [8.166, 0.239, 10.106]], "Ta": [[1.553, 1.829, 5.89], [9.055, 2.962, 5.106], [5.051, 10.793, 5.868], [1.241, 2.382, 0.062], [5.957, 6.583, 2.435], [2.966, 0.974, 3.232], [9.582, 8.027, 9.948], [8.304, 2.557, 1.482], [0.62, 4.196, 2.677], [4.673, 2.435, 1.221], [0.29, 5.494, 9.743], [8.459, 8.598, 3.872], [7.816, 8.788, 7.513], [5.835, 2.559, 6.474], [6.371, 3.483, 9.588], [2.014, 8.913, 1.765], [9.257, 6.131, 1.286], [3.773, 1.749, 8.866], [9.996, 0.686, 7.052], [5.199, 7.005, 9.152], [4.383, 9.94, 10.942], [3.166, 5.622, 0.566]], "Ti": [[11.213, 4.71, 6.14], [0.836, 10.025, 10.28], [2.111, 6.761, 4.712], [5.686, 10.081, 2.454], [2.701, 8.674, 7.687], [4.16, 4.638, 4.076]]}}, "run_times": ["melt and quench on the learned potential PET-MAD-S 1.6 (with VASP's single points, to correct its pressure), 6 runs (101 to 103 atoms): 7,374 to 8,135 s each on 4 vCPUs (AMD EPYC, Intel Xeon).", "r²SCAN+rVV10 relaxation in VASP, 6 runs (101 to 103 atoms): 681 to 3,503 s each on 16 vCPUs (AMD EPYC, Intel Xeon).", "r²SCAN response to a field in VASP, 4 runs (101 to 103 atoms): 2,038 to 3,167 s each on 16 vCPUs (AMD EPYC, Intel Xeon).", "r²SCAN+rVV10 force constants in VASP, 4 runs (101 to 103 atoms): 759 to 987 s each on 16 vCPUs (AMD EPYC, Intel Xeon).", "r²SCAN+rVV10 elastic constants in VASP, 6 runs (101 to 103 atoms): 1,144 to 2,210 s each on 16 vCPUs (AMD EPYC, Intel Xeon).", "HSE06 levels in VASP, 4 runs (101 to 103 atoms): 223 to 491 s each on 16 vCPUs (AMD EPYC, Intel Xeon).", "r²SCAN optical spectrum in VASP, 4 runs (101 to 103 atoms): 875 to 1,400 s each on 16 vCPUs (AMD EPYC)."]}